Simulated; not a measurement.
{"material": "amorphous SiO₂/largely crystalline HfO₂ with an oxide layer of 50% Ca and 50% Sr", "family": "dipole layers between amorphous silica and largely crystalline hafnia", "design": {"dopant": "Sr", "codopant": "Ca", "share": 50}, "added_cations_1e14_per_cm2": {"Ca": 3.63, "Sr": 3.63}, "method": "Learned potentials made this structure. NEP89 quenched the two films, and PET-MAD relaxed them, and then, with every mass set to 25 u, melted the middle of the stack at 5000 K, held it at 3200 K for 4.5 ps, cooled it to 1400 K in 9 ps and then to 100 K, and relaxed it. r²SCAN at 500 eV (PAW, Γ point, dipole correction) then relaxed it for up to 12 steps, towards 0.12 eV/Å. Atoms tagged 0 stayed where the potentials put them, and those tagged 2 moved as one body. The undoped stacks' and crystalline oxides' values were calculated beforehand in the DFT code, with the same PAW files. A threshold shift is the vacuum step of a blank, which is the same stack with a layer of HfO₂, less this stack's.", "check_against_measurements": "This method missed its check: for six elements, differences between mean shifts were 0.32 V off, where 0.25 was allowed and predicting no change gives 0.44. That supports a large change's direction, and not its size. The other quantities are unchecked. No measured shift was compared for Ca. Measured with Sr alone, in other stacks: the most negative of five caps of unknown dose (Kirsch et al., Applied Physics Letters, 2008), whose shifts were 0.25 to 0.6 V in size (Sivasubramani et al., VLSI Symposium 2007).", "limits": "There is no silicon channel, gate metal or fixed charge, and the layer was put at the interface by hand. The potentials have no explicit long-range electrostatics. PET-MAD's energies favour large dipoles more than r²SCAN's do, so it probably exaggerates differences between layers. The slab's free faces can set its gap. The melt's height is fixed by an assumed volume for each oxide, which the added thickness mostly repeats.", "note": "This is one small glass. Its step scatters from glass to glass by 0.6 to 1.2 V, depending on the layer, so only the mean of many is a prediction. A state's shares are as the DFT code divides it among the atoms, and another division would give other shares.", "zero_of_the_shifts": "The blank only adds HfO₂ to HfO₂, which should shift nothing, yet its vacuum step lies 0.26 ± 0.05 V from that of the stack with no layer, for an unknown cause. So the zero of these shifts is unsure by about that much, and those from the blank were mostly more negative than the measured ones.", "threshold_shift_of_all_cells_V": {"mean": -1.178, "standard_error": 0.075, "cells": 127, "mean_from_the_stack_with_no_layer": -0.917}, "r2SCAN": {"vacuum_step_hafnia_less_silica_eV": -1.273, "slab_gap_eV": 4.07, "highest_filled_state_shares": {"O": 0.95, "Si": 0.0, "Hf": 0.04, "Sr": 0.0, "Ca": 0.0}, "lowest_empty_state_shares": {"O": 0.4, "Si": 0.0, "Hf": 0.6, "Sr": 0.01, "Ca": 0.0}, "threshold_shift_V": -0.557, "largest_force_left_eV_per_angstrom": 0.118, "dopants": {"Ca": {"effective_coordination_number": 5.38, "oxygen_bond_angstrom": 2.354, "share_of_its_oxygens_on_Si": 0.7, "share_of_its_oxygens_on_Hf": 0.6}, "Sr": {"effective_coordination_number": 5.28, "oxygen_bond_angstrom": 2.519, "share_of_its_oxygens_on_Si": 0.62, "share_of_its_oxygens_on_Hf": 0.57}}, "Si_O_Si_bridges": 38, "oxygens_on_one_Si": 20, "O_O_bonds": 0}, "structure_from_the_learned_potentials": {"cell_angstrom": [10.5, 10.5, 29.0], "elements": "O O Si O O Si O O O O Si Si O Si O O Si Si Si O Si O O O Si Si O O O O Si Si O O O O Si O O O O O Si O Si Si O Si O O O O Si O O O O O O O O Si O Si Si Si O O Si O O O O O Hf O O O O O O Hf Hf Hf Hf O Hf Hf O O O O O O O Hf O Hf O O O O O O Hf O Hf Hf O O Hf O Hf O O O O O Hf Hf Hf O O Hf O O O Hf O O O Hf Hf O O Hf O O O O Hf Hf O O O O Sr O Ca Ca Ca O O Ca Sr O O Sr O Sr", "tags": "1001110011011110011100101001010001101000000101000011000101100111111101012112212121111221111122222121122112221122212211111111222211122122121122221111111111111111", "positions_angstrom": [[9.853, 6.398, 10.077], [4.109, 6.675, 7.448], [1.584, 4.051, 7.972], [10.125, 7.275, 12.577], [5.105, 6.201, 11.341], [1.309, 4.427, 11.14], [2.352, 7.379, 5.695], [8.678, 5.124, 7.589], [3.993, 1.505, 10.461], [8.814, 3.69, 9.681], [1.629, 8.667, 6.416], [7.651, 6.03, 14.991], [3.777, 6.475, 16.024], [1.896, 9.189, 9.461], [0.054, 2.833, 13.843], [1.655, 8.47, 8.042], [7.398, 9.168, 8.505], [0.027, 9.598, 18.939], [1.661, 2.924, 13.641], [5.502, 2.069, 12.744], [3.836, 0.393, 6.274], [2.869, 3.189, 7.504], [4.076, 0.837, 17.647], [0.127, 3.354, 7.808], [4.158, 8.054, 16.094], [7.943, 5.652, 6.225], [7.91, 9.407, 5.405], [1.607, 5.996, 11.486], [6.96, 10.434, 7.585], [4.078, 8.882, 14.734], [5.672, 6.67, 7.868], [6.789, 10.482, 5.964], [5.194, 10.15, 5.723], [3.507, 9.362, 9.836], [1.016, 8.45, 10.585], [5.534, 3.272, 6.63], [0.396, 7.088, 11.194], [0.074, 8.82, 5.928], [6.182, 8.06, 8.564], [6.534, 6.389, 6.537], [7.602, 4.289, 5.352], [2.514, 9.981, 6.022], [3.943, 3.288, 6.274], [6.409, 9.449, 12.164], [9.007, 8.393, 6.13], [7.288, 10.436, 11.237], [3.984, 0.674, 7.879], [2.973, 6.073, 6.442], [8.116, 2.613, 7.255], [3.692, 1.853, 5.52], [10.146, 4.396, 11.6], [1.743, 0.34, 9.332], [9.042, 3.619, 8.103], [3.614, 4.779, 5.62], [7.008, 1.477, 5.319], [8.556, 0.385, 12.13], [8.846, 6.849, 5.578], [1.654, 4.208, 9.598], [7.559, 5.339, 11.099], [8.65, 8.45, 7.729], [5.913, 5.393, 8.836], [3.411, 0.478, 9.382], [1.988, 3.314, 12.056], [9.039, 5.071, 10.54], [5.347, 2.13, 11.164], [5.949, 5.196, 10.488], [6.735, 5.448, 16.177], [5.579, 3.626, 10.614], [7.038, 2.917, 6.089], [7.869, 9.561, 9.97], [1.665, 5.462, 7.194], [6.58, 1.231, 10.547], [0.445, 6.02, 23.674], [2.186, 4.303, 14.4], [2.655, 4.331, 19.549], [8.085, 7.761, 21.665], [5.365, 0.765, 21.861], [0.421, 8.286, 18.092], [8.13, 2.509, 23.62], [3.99, 9.784, 19.904], [0.44, 2.52, 23.679], [5.238, 9.793, 18.295], [10.22, 6.403, 17.534], [2.345, 4.919, 16.283], [7.653, 3.547, 16.371], [0.438, 9.522, 23.681], [6.837, 4.26, 23.247], [7.809, 7.608, 19.72], [9.09, 2.23, 16.528], [1.453, 0.967, 17.711], [7.228, 10.184, 17.473], [8.198, 4.574, 14.411], [8.085, 4.258, 21.662], [8.129, 9.506, 23.626], [5.364, 4.265, 21.857], [1.587, 7.771, 23.252], [0.115, 0.768, 21.863], [2.61, 0.904, 19.374], [2.835, 7.776, 21.665], [3.938, 2.586, 19.869], [9.17, 4.595, 17.773], [8.085, 0.757, 21.667], [5.364, 7.768, 21.859], [8.942, 2.463, 19.75], [5.103, 2.534, 18.009], [0.112, 7.77, 21.865], [4.249, 2.516, 22.146], [6.836, 7.761, 23.25], [5.99, 2.454, 16.149], [1.492, 5.657, 18.478], [1.585, 0.77, 23.255], [8.134, 6.005, 23.62], [9.5, 2.515, 22.149], [6.162, 1.266, 19.151], [5.688, 2.514, 23.674], [2.881, 9.522, 23.625], [9.691, 0.336, 18.262], [6.728, 3.772, 18.256], [8.142, 4.434, 19.558], [7.777, 8.662, 16.253], [0.048, 2.387, 18.055], [8.456, 7.619, 17.844], [1.308, 9.885, 19.855], [7.925, 0.489, 19.392], [2.836, 4.268, 21.661], [2.886, 6.02, 23.615], [2.883, 2.523, 23.623], [9.502, 6.014, 22.148], [2.347, 1.586, 14.171], [0.899, 6.221, 15.956], [3.733, 4.098, 17.735], [9.498, 9.517, 22.152], [6.834, 0.76, 23.252], [6.783, 5.956, 19.759], [5.692, 6.014, 23.671], [4.253, 6.017, 22.143], [9.378, 6.084, 19.966], [0.114, 4.265, 21.863], [1.344, 2.692, 19.653], [9.271, 9.293, 20.02], [1.59, 4.268, 23.25], [4.248, 9.518, 22.15], [5.687, 9.513, 23.678], [2.835, 0.774, 21.668], [5.755, 8.248, 16.685], [7.007, 7.307, 14.225], [5.28, 5.983, 17.956], [8.906, 9.657, 15.073], [10.47, 5.451, 14.026], [5.115, 7.795, 12.802], [2.454, 7.823, 19.406], [6.643, 9.225, 19.726], [3.588, 8.602, 17.544], [8.546, 8.77, 13.075], [0.254, 0.751, 15.326], [8.985, 6.752, 15.627], [1.124, 3.47, 16.827], [4.573, 0.906, 14.554], [3.83, 5.924, 20.001], [8.374, 2.685, 12.616]]}, "structure_after_r2SCAN": {"cell_angstrom": [10.5, 10.5, 29.0], "elements": "O O Si O O Si O O O O Si Si O Si O O Si Si Si O Si O O O Si Si O O O O Si Si O O O O Si O O O O O Si O Si Si O Si O O O O Si O O O O O O O O Si O Si Si Si O O Si O O O O O Hf O O O O O O Hf Hf Hf Hf O Hf Hf O O O O O O O Hf O Hf O O O O O O Hf O Hf Hf O O Hf O Hf O O O O O Hf Hf Hf O O Hf O O O Hf O O O Hf Hf O O Hf O O O O Hf Hf O O O O Sr O Ca Ca Ca O O Ca Sr O O Sr O Sr", "tags": "1001110011011110011100101001010001101000000101000011000101100111111101012112212121111221111122222121122112221122212211111111222211122122121122221111111111111111", "positions_angstrom": [[9.813, 6.426, 10.052], [4.109, 6.675, 7.448], [1.584, 4.051, 7.972], [10.058, 7.288, 12.556], [5.084, 6.244, 11.31], [1.276, 4.468, 11.129], [2.352, 7.379, 5.695], [8.678, 5.124, 7.589], [3.995, 1.506, 10.441], [8.796, 3.698, 9.676], [1.629, 8.667, 6.416], [7.424, 6.026, 14.942], [3.546, 6.514, 15.994], [1.864, 9.208, 9.458], [-0.1, 2.85, 13.779], [1.655, 8.47, 8.042], [7.398, 9.168, 8.505], [-0.216, 9.616, 18.906], [1.512, 2.96, 13.622], [5.441, 2.061, 12.753], [3.836, 0.393, 6.274], [2.869, 3.189, 7.504], [3.834, 0.863, 17.626], [0.127, 3.354, 7.808], [3.936, 8.089, 16.055], [7.943, 5.652, 6.225], [7.91, 9.407, 5.405], [1.574, 6.044, 11.439], [6.96, 10.434, 7.585], [3.895, 8.912, 14.687], [5.672, 6.67, 7.868], [6.789, 10.482, 5.964], [5.194, 10.15, 5.723], [3.472, 9.372, 9.849], [0.968, 8.487, 10.582], [5.534, 3.272, 6.63], [0.344, 7.117, 11.178], [0.074, 8.82, 5.928], [6.182, 8.06, 8.564], [6.534, 6.389, 6.537], [7.602, 4.289, 5.352], [2.514, 9.981, 6.022], [3.943, 3.288, 6.274], [6.338, 9.475, 12.121], [9.007, 8.393, 6.13], [7.267, 10.453, 11.238], [3.984, 0.674, 7.879], [2.973, 6.073, 6.442], [8.116, 2.613, 7.255], [3.692, 1.853, 5.52], [10.114, 4.445, 11.579], [1.729, 0.356, 9.313], [9.042, 3.619, 8.103], [3.614, 4.779, 5.62], [7.008, 1.477, 5.319], [8.526, 0.366, 12.159], [8.846, 6.849, 5.578], [1.648, 4.224, 9.593], [7.531, 5.344, 11.084], [8.65, 8.45, 7.729], [5.913, 5.393, 8.836], [3.395, 0.481, 9.374], [1.917, 3.338, 12.052], [9.008, 5.095, 10.517], [5.326, 2.147, 11.171], [5.925, 5.216, 10.487], [6.498, 5.467, 16.128], [5.543, 3.654, 10.649], [7.038, 2.917, 6.089], [7.85, 9.59, 9.966], [1.665, 5.462, 7.194], [6.604, 1.292, 10.581], [0.185, 6.039, 23.645], [1.971, 4.357, 14.38], [2.412, 4.35, 19.525], [7.825, 7.78, 21.636], [5.105, 0.785, 21.831], [0.192, 8.301, 18.072], [7.87, 2.528, 23.59], [3.747, 9.793, 19.869], [0.18, 2.539, 23.65], [5.002, 9.822, 18.268], [9.991, 6.416, 17.521], [2.117, 4.962, 16.263], [7.413, 3.562, 16.339], [0.178, 9.542, 23.651], [6.578, 4.28, 23.218], [7.563, 7.633, 19.69], [8.854, 2.252, 16.48], [1.229, 1.037, 17.666], [7.009, 10.172, 17.45], [7.984, 4.569, 14.373], [7.825, 4.278, 21.632], [7.87, 9.525, 23.596], [5.104, 4.285, 21.828], [1.327, 7.79, 23.222], [-0.145, 0.787, 21.834], [2.365, 0.927, 19.336], [2.575, 7.796, 21.635], [3.708, 2.611, 19.845], [8.922, 4.611, 17.749], [7.825, 0.777, 21.638], [5.104, 7.788, 21.83], [8.687, 2.488, 19.715], [4.862, 2.558, 17.982], [-0.147, 7.79, 21.835], [3.989, 2.535, 22.117], [6.576, 7.78, 23.221], [5.745, 2.475, 16.13], [1.236, 5.68, 18.48], [1.325, 0.79, 23.225], [7.874, 6.024, 23.591], [9.241, 2.534, 22.119], [5.926, 1.264, 19.088], [5.428, 2.533, 23.645], [2.621, 9.541, 23.595], [9.469, 0.366, 18.239], [6.476, 3.796, 18.233], [7.895, 4.46, 19.526], [7.545, 8.648, 16.225], [-0.194, 2.43, 18.023], [8.238, 7.635, 17.822], [1.063, 9.923, 19.814], [7.691, 0.506, 19.35], [2.576, 4.288, 21.632], [2.626, 6.04, 23.586], [2.623, 2.543, 23.594], [9.243, 6.034, 22.119], [2.195, 1.632, 14.179], [0.677, 6.262, 15.949], [3.484, 4.126, 17.707], [9.239, 9.537, 22.122], [6.574, 0.78, 23.222], [6.539, 5.985, 19.72], [5.432, 6.033, 23.642], [3.993, 6.036, 22.113], [9.122, 6.104, 19.948], [-0.145, 4.284, 21.834], [1.098, 2.717, 19.628], [9.034, 9.305, 19.982], [1.33, 4.287, 23.22], [3.988, 9.537, 22.12], [5.428, 9.533, 23.648], [2.576, 0.794, 21.638], [5.523, 8.262, 16.66], [6.807, 7.31, 14.166], [5.038, 6.002, 17.924], [8.706, 9.637, 15.079], [10.263, 5.456, 14.034], [4.956, 7.863, 12.735], [2.216, 7.85, 19.376], [6.402, 9.245, 19.71], [3.339, 8.648, 17.487], [8.432, 8.742, 13.078], [0.052, 0.765, 15.276], [8.755, 6.739, 15.596], [0.865, 3.534, 16.798], [4.416, 0.942, 14.546], [3.583, 5.945, 19.966], [8.269, 2.696, 12.55]]}, "run_times": ["melt and quench of 2 cells with the learned potential PET-MAD, 64 runs (160 atoms): 1,929 to 5,325 s each on 4 vCPUs (AMD EPYC, Intel Xeon).", "r²SCAN relaxation, 127 runs (160 atoms): 106 to 887 s each on 16 vCPUs (AMD EPYC, Intel Xeon).", "HSE06 single point, 4 runs (160 atoms): 398 to 723 s each on 16 vCPUs (AMD EPYC, Intel Xeon)."]}